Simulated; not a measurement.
{"formula": "Yb4Cu2Sn5", "space_group": "Pmmn", "property": "Bader charges", "method": {"name": "r²SCAN, with Bader's analysis of the density", "program": "our DFT code", "known_error": "In our tests on over 100 crystals, our DFT code's and VASP's mean charges of an element differed by 0.01 e in the median, and by about 0.3 e at most, in perchlorates, where our DFT code's match a calculation with all the electrons."}, "notes": ["Sites are numbered by element in the order of the structure's list, and are given only where an element's atoms differ by 0.05 e or more.", "A Bader charge is not an oxidation state: in a salt it's usually smaller, and in an alloy it also counts how the atoms share the space.", "Our own script averages the atoms' charges, and gives any maximum of the density on a bond between two like atoms of a non-metal or metalloid to those atoms.", "Electrons between the atoms, as in an electride, count as an atom's unless the density has a maximum there.", "The values leave out spin–orbit coupling.", "The remaining notes are on the crystal's structure and ground state.", "r²SCAN binds trivalent Yb too weakly, by about 0.6 eV for each Yb atom beyond its usual error, and divalent YbCl₂ by 0.4, in our tests against measurement. It also puts Yb's filled 4f levels too high, which narrows the gap of a compound of divalent Yb or closes it."], "caution": "The crystal's structure or ground state is in some doubt; see the notes after the results.", "structure": {"origin_choice": 2, "cell": {"a": 4.447, "b": 13.902, "c": 8.666}, "sites": [["Yb", "2a", 0.25, 0.25, 0.134], ["Yb", "2a", 0.25, 0.25, 0.7], ["Yb", "4e", 0.25, 0.5061, 0.7921], ["Cu", "4e", 0.25, 0.6055, 0.3834], ["Sn", "2b", 0.25, 0.75, 0.5971], ["Sn", "4e", 0.25, 0.0875, 0.4405], ["Sn", "4e", 0.25, 0.6444, 0.0846]], "relaxed_in": "r²SCAN", "starting_structure": "a measured one from the Crystallography Open Database"}, "values": {"mean_charges_e": {"Yb": 1.36, "Cu": -0.54, "Sn": -0.87}, "charges_of_unlike_sites_e": {"Sn1": -0.54, "Sn2": -0.63, "Sn3": -1.28}, "mean_basin_volumes_Å3": {"Yb": 18.2, "Cu": 17.0, "Sn": 32.2}}, "ground_state": {"method": "r²SCAN", "program": "our DFT code", "energy_above_hull_meV_per_atom": 0, "magnetic_order": "antiferromagnetic", "kind_of_order_is_decided_in_this_method": false}, "notes_on_the_results": {"notes": ["The remaining notes are on the crystal's structure and ground state.", "The magnetic order is undecided, since the lowest states are too close to rank with confidence. DFT often gives a metal weak moments that the real one lacks, so this one's may not be real.", "Spin–orbit coupling takes the ground state's density of states at the Fermi level from 1.01 to 3.28 per eV per atom. So large a change may come from a sharp peak, and is then unreliable.", "Spin–orbit coupling takes the ground state's largest spin moment from 0.28 to 0.12 μB."]}, "run_times": {"this_property": ["Our DFT code, r²SCAN single point with Bader charges (44 atoms, 90 k-points, spin-polarised): 38 min on 32 vCPUs (AMD EPYC)."]}}